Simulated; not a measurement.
{"formula": "La3RhSi3", "space_group": "C2/m", "property": "electric field gradients and quadrupole couplings", "method": {"name": "r²SCAN", "program": "dft", "known_error": "In our tests on 74 crystals, none a known magnet or with a U, 83 quadrupole couplings lay typically 10% from the measured ones, but small ones can be far off, and in four salts with nearly degenerate d orbitals Fe's Mössbauer splittings were mostly 1.6 to 3 times too large."}, "notes": ["The gradients are for atoms at rest. Vzz is the tensor's principal value of largest size. A coupling is the size of eQVzz/h, for the isotope's tabulated quadrupole moment Q (Stone, IAEA, INDC(NDS)-0833, 2021). A site's number counts its element's sites in the structure's order.", "The gradients are those of the magnetic state, whose order, uneven filling of the orbitals or slight distortion can give a site a gradient or an asymmetry that the structure's symmetry forbids. Where it makes a site's atoms differ, the largest is given. An NQR line leaves out the hyperfine field of that order, which would split it.", "The remaining notes are on the crystal's structure and ground state.", "r²SCAN can give a metal moments that are too large, or that the real one lacks, and can choose the wrong order."], "caution": "Some of these results are doubtful; see the notes after them.", "structure": {"cell": {"a": 11.589, "b": 4.357, "c": 14.115, "beta": 111.16}, "sites": [["La", "4i", 0.0198, 0, 0.382], ["La", "4i", 0.1062, 0, 0.9201], ["La", "4i", 0.2444, 0, 0.2249], ["Rh", "4i", 0.2624, 0, 0.5821], ["Si", "4i", 0.3415, 0, 0.4495], ["Si", "4i", 0.4032, 0, 0.9245], ["Si", "4i", 0.4414, 0, 0.7586]], "relaxed_in": "r²SCAN", "starting_structure": "a calculated one from the Open Quantum Materials Database"}, "values": {"sites": {"La1": {"Vzz_1e21_V_per_m2": 10.2, "asymmetry": 0.02, "Vzz_axis": "at 50° to its shortest bond (to Si)", "isotope": "139La", "quadrupole_coupling_size_MHz": 50.9, "highest_NQR_line_MHz": 10.9}, "La2": {"Vzz_1e21_V_per_m2": -4.27, "asymmetry": 0.46, "Vzz_axis": "at 56° to its shortest bond (to Si)", "isotope": "139La", "quadrupole_coupling_size_MHz": 21.2, "highest_NQR_line_MHz": 4.45}, "La3": {"Vzz_1e21_V_per_m2": -5.1, "asymmetry": 0.59, "Vzz_axis": "towards a neighbouring Si", "isotope": "139La", "quadrupole_coupling_size_MHz": 25.4, "highest_NQR_line_MHz": 5.25}, "Rh": {"Vzz_1e21_V_per_m2": 5.11, "asymmetry": 0.75}, "Si1": {"Vzz_1e21_V_per_m2": 3.45, "asymmetry": 0.04}, "Si2": {"Vzz_1e21_V_per_m2": -2.65, "asymmetry": 0.83}, "Si3": {"Vzz_1e21_V_per_m2": 3.04, "asymmetry": 0.64}}}, "ground_state": {"method": "r²SCAN", "program": "dft", "energy_above_hull_meV_per_atom": 47, "magnetic_order": "antiferromagnetic"}, "notes_on_the_results": {"notes": ["At Rh, Si1, Si2 and Si3, a coarser mesh of k-points may change the gradient by up to a quarter, or by 0.04 × 10²¹ V/m² where it is small.", "Where the asymmetry is near 1, Vzz's sign and axis say little."]}, "run_times": {"this_property": ["r²SCAN single point with electric field gradients, 2 runs (28 atoms, spin-polarised): 56 s (80 k-points) and 60 s (160 k-points) on 16 vCPUs (AMD EPYC)."]}}